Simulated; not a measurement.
{"material": "amorphous Zr₆₁Si₃₉", "nominal_atomic_percent": {"Si": 39.0, "Zr": 61.0}, "how_its_cells_were_made": "The learned potential PET-MAD-S 1.6 cooled 6 melts of about 100 atoms (starting temperature 2300 to 2700 K) at 26 to 30 K/ps, with its pressure corrected to DFT's, to 45% of their starting temperature, and then to 300 K in a few ps. VASP, in r²SCAN at one k-point, without spin, then relaxed each glass's atoms and volume at 0 K. So fast a quench leaves more disorder than a real glass has, and the composition may really crystallise or unmix.", "cell": "Number 1 of 6. One cell's values scatter about the glass's.", "atoms_in_the_cell": {"Si": 39, "Zr": 61}, "structure": {"method": "A learned potential's quench, relaxed in r²SCAN by VASP.", "cubic_cell_side_angstrom": 12.522, "positions_angstrom": {"Si": [[7.4, 9.24, 10.58], [8.68, 6.62, 1.98], [3.02, 3.12, 11.61], [12.26, 9.58, 9.13], [9.36, 1.46, 7.33], [2.9, 7.27, 3.98], [9.3, 10.21, 3.38], [3.11, 6.43, 1.83], [4.54, 10.78, 0.34], [7.82, 8.37, 3.51], [5.73, 0.89, 10.02], [12.31, 3.77, 1.09], [9.11, 11.56, 7.42], [12.38, 7.31, 6.33], [3.93, 6.25, 10.51], [9.22, 7.62, 10.72], [12.34, 5.47, 10.23], [1.88, 9.71, 10.53], [0.28, 5.32, 7.86], [6.08, 9.01, 0.09], [11.4, 2.11, 6.25], [2.1, 3.61, 4.58], [11.63, 6.64, 1.26], [5.68, 9.25, 7.28], [3.95, 3.89, 7.19], [12.52, 11.36, 5.79], [4.36, 11.18, 8.22], [9.65, 7.36, 6.09], [6.55, 3.28, 4.43], [3.33, 8.57, 7.1], [2.19, 0.97, 12.5], [2.03, 11.02, 3.31], [5.79, 12.15, 4.22], [5.04, 2.81, 2.43], [7.24, 3.95, 11.78], [9.84, 1.77, 2.71], [1.62, 1.05, 9.1], [9.07, 5.32, 7.12], [11.4, 10.73, 0.26]], "Zr": [[2.33, 5.93, 6.21], [7.82, 7.91, 8.14], [10.24, 4.6, 2.65], [8.18, 5.18, 9.57], [3.93, 0.17, 2.23], [1.48, 5.59, 12.32], [10.06, 0.0, 4.92], [1.55, 0.65, 4.88], [3.59, 11.96, 10.68], [3.96, 11.07, 5.58], [4.47, 5.03, 4.0], [3.33, 8.18, 12.31], [2.38, 3.02, 1.85], [5.56, 1.88, 0.01], [10.71, 7.76, 3.68], [6.99, 0.84, 6.26], [11.32, 4.93, 5.64], [10.08, 5.41, 12.0], [10.73, 3.59, 8.59], [12.17, 2.66, 3.76], [6.59, 6.67, 11.42], [5.93, 7.15, 2.03], [9.49, 2.46, 0.06], [0.3, 11.9, 10.79], [7.51, 10.3, 5.55], [6.87, 11.22, 8.8], [5.34, 7.9, 5.05], [1.71, 10.79, 0.59], [0.28, 2.67, 11.13], [3.91, 9.36, 2.58], [11.87, 10.77, 3.08], [12.09, 8.26, 11.55], [1.06, 8.34, 2.02], [10.27, 0.54, 11.02], [1.65, 7.5, 9.0], [4.7, 9.04, 9.84], [6.97, 11.65, 11.83], [9.3, 12.04, 1.35], [9.83, 10.28, 10.0], [7.21, 1.2, 2.79], [11.63, 0.1, 8.1], [7.86, 5.9, 4.64], [9.1, 3.03, 5.06], [4.26, 1.96, 4.96], [1.29, 2.79, 7.07], [1.43, 9.09, 5.16], [8.95, 8.98, 0.68], [12.22, 0.85, 1.23], [7.37, 4.25, 1.93], [5.3, 3.78, 9.88], [1.79, 11.01, 7.92], [4.12, 1.28, 7.91], [6.66, 3.92, 7.07], [7.98, 2.1, 9.63], [0.77, 5.59, 3.24], [4.94, 6.42, 7.96], [6.68, 10.57, 2.29], [2.3, 4.35, 9.33], [10.81, 7.08, 8.66], [10.9, 9.62, 6.68], [4.64, 4.8, 0.42]]}}, "density": {"method": "The volume that VASP's r²SCAN gave after the learned potential's quench.", "known_error": "Against 31 measured amorphous metals it was 3% high on average, and its root-mean-square error in a change was 9%.", "g_per_cm3": 5.63}, "resistivity": {"method": "Calculated by the Kubo–Greenwood formula, in r²SCAN without spin, by our plane-wave PAW DFT code, at 500 eV on a shifted 3×3×3 mesh. The formula's delta function is broadened to a half-width of 0.1 eV at 1/e of its height. The conductivity is averaged over the axes. The structure is VASP's relaxed one, with no thermal motion, so the temperature enters only by the Fermi function. Spin–orbit coupling, localisation beyond the cell, and a real sample's impurities, voids and surfaces are left out.", "known_error": "It narrowly missed our bar on 93 measured amorphous metals with under 40% of Mn, Fe and Co. It was about 10% low on average, and the root-mean-square error of the logarithm was 26% (32% among films), against 53% for one constant. By a split made afterwards, the 71 that are based on transition metals give 21% against 28%, with 83% of clearly different pairs in the right order, where our bar is 85%. All ten that measure over 300 µΩ cm came out at 0.4 to 0.7 of that. Only one of the 93 held nitrogen, and none was a boride or phosphide of an early transition metal.", "at_300_k_microohm_cm": 225.0, "at_other_broadenings_microohm_cm": {"0.05 eV": 227.0, "0.2 eV": 220.0, "0.4 eV": 209.0}, "notes_on_the_results": {"cautions": ["The ten checked alloys that were calculated at over 200 µΩ cm came out at 0.5 to 1.4 of their measured values, and mostly too low."]}}, "density_of_states": {"method": "Our sums over the same levels, in r²SCAN without spin, by our plane-wave PAW DFT code, each broadened by exp(−x²/s²) with s = 0.15 eV, and counting both spins.", "known_error": "It wasn't checked against measurements. A measured Sommerfeld coefficient is larger than the bare one, by the electrons' coupling to vibrations and spins.", "at_the_fermi_level_per_ev_and_atom": 0.64}, "run_times": ["r²SCAN ground state and Kubo–Greenwood sums in our DFT code (100 atoms): 195 s on 16 vCPUs (AMD EPYC)."]}